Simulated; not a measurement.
{"formula": "CsTlZnF6", "space_group": "Imma", "property": "effective masses", "method": {"name": "r²SCAN without spin–orbit coupling or phonons, as the bare bands' conductivity masses, averaged over each edge's carriers at 300 K", "program": "The DFT code and BoltzTraP2 26.3.1"}, "notes": ["A carrier's mass is the harmonic mean over directions.", "The distance to the next band is the least at one k-point, among the states within 0.1 eV of the edge.", "The remaining notes are on the crystal's structure and ground state.", "The gap of a halide in r²SCAN is typically 25 to 35% too narrow, by our tests."], "caution": "Some of these results are doubtful; see the notes after them.", "values": {"electron_mass_mₑ": 0.73, "electron_masses_by_direction_mₑ": {"along b": 0.67, "along a": 0.71, "along c": 0.82}, "electron_density_of_states_mass_mₑ": 0.71, "effective_density_of_conduction_states_at_300_K_per_cm3": 1.5e+19, "conduction_bottom_at": "Γ", "distance_to_the_next_conduction_band_eV": 1.79, "hole_mass_mₑ": 1.6, "hole_masses_by_direction_mₑ": {"along a": 0.78, "along c": 2.7, "along b": 4.1}, "hole_density_of_states_mass_mₑ": 1.9, "effective_density_of_valence_states_at_300_K_per_cm3": 6.5e+19, "valence_top_at": "Γ", "distance_to_the_next_valence_band_eV": 0.67}, "structure": {"cell": {"a": 7.533, "b": 7.953, "c": 10.785}, "sites": [["Cs", "4e", 0, 0.25, 0.5855], ["Tl", "4a", 0, 0, 0], ["Zn", "4c", 0.25, 0.25, 0.25], ["F", "4e", 0, 0.25, 0.2941], ["F", "4e", 0, 0.25, 0.9069], ["F", "16j", 0.2181, 0.0667, 0.1183]], "relaxed_in": "r²SCAN", "starting_structure": "a calculated one from the Alexandria database"}, "ground_state": {"method": "r²SCAN", "program": "dft", "energy_above_hull_meV_per_atom": 4, "magnetic_order": "none"}, "notes_on_the_results": {"notes": ["The gap of these bands, 2.10 eV, is well under HSE06's with spin–orbit coupling, 3.69, so their edges may be other states than the real ones, or have other shapes."], "on_the_method": {"known_error": "These bands' gap is far from HSE06's, which our tests don't cover, and a light band's mass can then be off by a factor of two or more."}}, "run_times": {"this_property": ["r²SCAN single point with band energies, 5 runs (18 atoms, 3×3×3 k-mesh): from 7 s (bands at 38 k-points) to 18 s (bands at 320 k-points) on 16 vCPUs (AMD EPYC), summing to 67 s.", "BoltzTraP2, band interpolation and Boltzmann transport (18 atoms, 2 bands, 422 irreducible k-points): 4 s on 4 vCPUs (AMD EPYC).", "Together these used 18 vCPU-minutes."]}}